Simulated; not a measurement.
{"formula": "C2H8Br3CuNO", "space_group": "P-1", "property": "surface energy and band edges", "of": {"face": "(0 1 1)", "termination": "2 H, with 2 H at 0.44 Å and C at 0.76 Å beneath it as cut"}, "method": {"name": "r²SCAN+rVV10 on a slab, with HSE06 for the band edges that are marked so", "program": "dft", "known_error": "Magnets with a gap are untested, and on ten faces of other crystals ionisation energies were on average 0.8 eV too low in r²SCAN and 0.4 eV off in HSE06, and up to 1.7 and 1.1 too low."}, "notes": ["The slab was started in the crystal's magnetic order, and no other was tried at the face.", "Layers, chains or molecules can stay where the learned potential left them, with forces under the limit, so the outer atoms' moves are unsure.", "The moments are sizes, for each element's outermost atoms, however deep those lie. Each is within a sphere whose radius is about 0.4 of its atom's shortest bond, so a change in that bond at the face changes the value by that alone.", "The cut breaks only hydrogen bonds, 3.3 H···Br (2.53 Å) per nm², for the two new faces together.", "The slab's atoms weren't shaken in DFT, so any distortion that orders the orbitals at the face may have been missed. In our tests with a U on six faces whose ions have a choice of orbitals, shaking lowered two surface energies, by 12 and 23%.", "The slab is bare and stoichiometric. A learned potential (PET-OMat) chose its cut and starting positions, from which r²SCAN+rVV10 relaxed it, with its middle held. A reconstruction may have been missed.", "The remaining notes are on the crystal's structure and ground state.", "r²SCAN binds monovalent Cu in halides too weakly against divalent Cu and the metal, by 0.3 to 0.5 eV for each Cu atom in our tests against measurement. So it makes the real CuCl, CuBr and CuI unstable, and halides with less Cu too stable.", "Without a U, the gap in r²SCAN+rVV10 of a compound with moments on an open d shell can be several times too narrow.", "r²SCAN+rVV10 can choose the wrong magnetic order, or give one to a crystal that really has none."], "structure": {"cell": {"a": 6.387, "b": 8.044, "c": 8.728, "alpha": 67.7, "beta": 79.31, "gamma": 78.27}, "sites": [["N", "2i", 0.2257, 0.2517, 0.4934], ["H", "2i", 0.0557, 0.3572, 0.2072], ["H", "2i", 0.1072, 0.3211, 0.5538], ["H", "2i", 0.1337, 0.3703, 0.7833], ["H", "2i", 0.1648, 0.1483, 0.4828], ["H", "2i", 0.2086, 0.5367, 0.0912], ["H", "2i", 0.3487, 0.1929, 0.5674], ["H", "2i", 0.3808, 0.4761, 0.3472], ["H", "2i", 0.4383, 0.2926, 0.2724], ["Cu", "2i", 0.239, 0.9283, 0.1096], ["C", "2i", 0.1361, 0.4609, 0.216], ["C", "2i", 0.3117, 0.3739, 0.3271], ["O", "2i", 0.0144, 0.4202, 0.7158], ["Br", "2i", 0.1282, 0.9114, 0.8604], ["Br", "2i", 0.2789, 0.874, 0.3949], ["Br", "2i", 0.4185, 0.2493, 0.9419]], "relaxed_in": "r²SCAN+rVV10", "starting_structure": "a calculated one from the Materials Project", "slab": {"atoms": 192, "thickness_A": 20.2, "surface_cell": {"a": 9.36, "b": 12.77, "gamma": 89.9}}}, "values": {"surface_energy_J_per_m2": 0.16, "ionisation_energy_eV": 5.73, "electron_affinity_eV": 4.8, "ionisation_energy_hse06_eV": 6.41, "electron_affinity_hse06_eV": 4.17, "gap_at_face_eV": 0.94, "tensile_surface_stress_averaged_over_directions_N_per_m": 0.2, "outer_atoms_move_out_from_slab_middle_A": {"H": {"least": -0.08, "greatest": 0.24}}, "moment_within_spheres_of_topmost_atoms_μB": {"Cu": 0.5}, "their_moment_within_spheres_in_the_crystal_μB": {"Cu": 0.5}}, "ground_state": {"method": "r²SCAN+rVV10", "program": "dft", "energy_above_hull_meV_per_atom": 91, "magnetic_order": "antiferromagnetic"}, "notes_on_the_results": {"notes": ["Another cut of this face gives 0.3 J/m²."]}, "run_times": {"this_property": ["The learned potential PET-OMat, first guess at the structure, which DFT may not use (64 atoms): 16 s on 4 vCPUs (Intel Xeon).", "The learned potential PET-OMat, screening and relaxations of candidate slabs, 6 runs: from 8 s (at most 96 atoms) to 34 min (at most 200 atoms, 12 faces) on 16 vCPUs (AMD EPYC), summing to 59 min.", "r²SCAN+rVV10 relaxation in a fixed cell, 7 runs (6 k-points, spin-polarised, cell with vacuum): from 2.9 min (128 atoms, 11 steps) to 8.1 min (192 atoms, 9 steps) on 16 vCPUs (Intel Xeon), summing to 44 min.", "r²SCAN+rVV10 single point, 13 runs (spin-polarised): from 46 s (64 atoms, 54 k-points) to 3.8 min (192 atoms, 12 k-points, cell with vacuum) on 16 vCPUs (Intel Xeon), summing to 24 min.", "r²SCAN+rVV10 single point with band energies, 5 runs (spin-polarised): from 23 s (64 atoms, 12 k-points, bands at 1 k-point) to 6.8 min (192 atoms, 9 k-points, bands at 14 k-points, cell with vacuum) on 16 vCPUs, summing to 15 min.", "HSE06 single point with band energies (64 atoms, 12 k-points, bands at 3 k-points, spin-polarised): 2.0 min on 32 vCPUs (Intel Xeon).", "HSE06 single point, 3 runs (128 atoms, 4 k-points, spin-polarised, cell with vacuum): 5.8 to 12 min each on 16 vCPUs (Intel Xeon), summing to 28 min.", "Together these used 46 vCPU-hours.", "These runs were for 4 cuts of its faces together."]}}